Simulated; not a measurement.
{"material": "amorphous SiO₂/largely crystalline HfO₂ with an oxide layer of 75% Po and 25% In", "family": "dipole layers between amorphous silica and largely crystalline hafnia", "design": {"dopant": "Po", "codopant": "In", "share": 25}, "added_cations_1e14_per_cm2": {"In": 1.81, "Po": 5.44}, "method": "Learned potentials made this structure. NEP89 quenched the two films, and PET-MAD relaxed them, and then, with every mass set to 25 u, melted the middle of the stack at 5000 K, held it at 3200 K for 4.5 ps, cooled it to 1400 K in 9 ps and then to 100 K, and relaxed it. r²SCAN at 500 eV (PAW, Γ point, dipole correction) then relaxed it for up to 12 steps, towards 0.12 eV/Å. Atoms tagged 0 stayed where the potentials put them, and those tagged 2 moved as one body. The undoped stacks' and crystalline oxides' values were calculated beforehand in the DFT code, with the same PAW files. A threshold shift is the vacuum step of a blank, which is the same stack with a layer of HfO₂, less this stack's.", "check_against_measurements": "This method missed its check: for six elements, differences between mean shifts were 0.32 V off, where 0.25 was allowed and predicting no change gives 0.44. That supports a large change's direction, and not its size. The other quantities are unchecked. No measured shift was compared for In. No measured shift was compared for Po.", "limits": "There is no silicon channel, gate metal or fixed charge, and the layer was put at the interface by hand. The potentials have no explicit long-range electrostatics. PET-MAD's energies favour large dipoles more than r²SCAN's do, so it probably exaggerates differences between layers. The slab's free faces can set its gap. The melt's height is fixed by an assumed volume for each oxide, which the added thickness mostly repeats.", "note": "This is one small glass. Its step scatters from glass to glass by 0.6 to 1.2 V, depending on the layer, so only the mean of many is a prediction. A state's shares are as the DFT code divides it among the atoms, and another division would give other shares.", "zero_of_the_shifts": "The blank only adds HfO₂ to HfO₂, which should shift nothing, yet its vacuum step lies 0.26 ± 0.05 V from that of the stack with no layer, for an unknown cause. So the zero of these shifts is unsure by about that much, and those from the blank were mostly more negative than the measured ones.", "threshold_shift_of_all_cells_V": {"mean": -0.716, "standard_error": 0.068, "cells": 125, "mean_from_the_stack_with_no_layer": -0.455}, "r2SCAN": {"vacuum_step_hafnia_less_silica_eV": -0.314, "slab_gap_eV": 3.11, "highest_filled_state_shares": {"O": 0.95, "Si": 0.0, "Hf": 0.05, "Po": 0.0, "In": 0.0}, "lowest_empty_state_shares": {"O": 0.46, "Si": 0.04, "Hf": 0.01, "Po": 0.49, "In": 0.0}, "threshold_shift_V": -1.294, "largest_force_left_eV_per_angstrom": 0.118, "dopants": {"In": {"effective_coordination_number": 5.3, "oxygen_bond_angstrom": 2.151, "share_of_its_oxygens_on_Si": 0.36, "share_of_its_oxygens_on_Hf": 0.73}, "Po": {"effective_coordination_number": 3.83, "oxygen_bond_angstrom": 2.105, "share_of_its_oxygens_on_Si": 0.54, "share_of_its_oxygens_on_Hf": 0.46}}, "Si_O_Si_bridges": 37, "oxygens_on_one_Si": 22, "O_O_bonds": 0}, "structure_from_the_learned_potentials": {"cell_angstrom": [10.5, 10.5, 29.0], "elements": "O O O Si O Si O Si O O O Si Si O Si O Si O O Si O O O Si Si O O O Si Si O Si O Si O Si O Si O Si O O Si O Si O O O O Si O O O O O O O O O O Si O Si O Si O O O O O Si O Hf Hf O Hf O O O O O O Hf O Hf Hf O Hf O Hf O O O O O Hf Hf Hf O O Hf O Hf O O O O Hf Hf O O O Hf O O O Hf O O Hf O O O Hf O O O O O O Hf O Hf O O O Hf O O Hf O O Hf O Po Po O O In Po O O O O O O Po Po O Po O O O In O O O", "tags": "11101001101000111110100100000011100101010110010010110101001111001000111022211212212212111122111211121212112121212212112221222121211121221212122111111111111111111111111", "positions_angstrom": [[2.764, 5.579, 9.708], [1.302, 2.326, 18.501], [10.446, 3.051, 11.049], [3.048, 6.274, 8.259], [5.553, 5.612, 9.584], [3.704, 4.766, 5.794], [3.866, 1.414, 7.304], [5.481, 0.826, 14.092], [1.766, 4.933, 12.173], [5.513, 8.206, 5.179], [10.108, 5.72, 11.158], [8.765, 9.824, 6.112], [5.03, 0.634, 8.121], [2.208, 0.648, 5.355], [0.834, 8.886, 11.511], [7.215, 10.284, 10.748], [5.62, 7.037, 8.839], [3.968, 1.194, 14.666], [8.491, 1.71, 9.629], [8.962, 6.721, 6.303], [0.931, 9.718, 12.91], [8.94, 5.704, 7.583], [10.147, 10.12, 5.267], [2.717, 4.16, 13.205], [7.987, 1.631, 8.098], [7.657, 6.452, 5.332], [0.04, 3.918, 8.74], [5.44, 9.821, 7.23], [5.764, 9.775, 5.622], [8.961, 4.293, 8.379], [4.103, 7.942, 19.519], [5.626, 10.372, 11.149], [0.65, 1.36, 8.957], [3.611, 1.467, 5.704], [2.461, 5.691, 5.191], [7.026, 6.129, 15.871], [8.666, 0.412, 7.302], [8.69, 0.367, 10.528], [1.766, 6.825, 7.438], [0.578, 10.26, 8.904], [6.324, 6.992, 7.376], [8.337, 4.48, 9.878], [0.821, 2.934, 15.269], [6.371, 1.542, 8.171], [6.106, 6.777, 5.771], [9.75, 8.46, 11.45], [8.414, 3.063, 7.449], [5.112, 5.533, 5.368], [1.41, 9.563, 10.128], [1.471, 6.856, 5.829], [5.33, 8.929, 11.824], [1.621, 7.481, 11.675], [4.819, 0.511, 5.027], [1.817, 5.648, 18.248], [8.879, 8.308, 6.708], [4.802, 0.276, 9.734], [3.632, 4.993, 7.414], [3.628, 3.132, 5.381], [3.324, 5.186, 14.279], [9.524, 9.901, 9.415], [0.813, 6.2, 12.235], [7.602, 6.989, 11.968], [1.202, 9.896, 5.774], [1.726, 8.403, 5.294], [9.328, 4.212, 11.215], [1.096, 9.805, 7.378], [4.09, 7.516, 8.457], [7.354, 10.024, 5.295], [9.4, 0.669, 11.911], [1.166, 4.184, 16.308], [0.784, 2.816, 9.664], [10.402, 6.494, 5.561], [4.108, 9.39, 23.539], [9.365, 9.385, 23.551], [5.255, 0.637, 23.973], [2.621, 9.437, 19.754], [2.365, 2.928, 9.846], [0.328, 2.385, 22.154], [8.901, 0.788, 16.484], [5.58, 5.889, 22.154], [5.251, 4.14, 23.968], [2.096, 7.301, 16.041], [4.104, 5.886, 23.538], [8.111, 2.385, 21.968], [5.523, 0.717, 18.531], [1.446, 0.637, 22.436], [6.898, 4.01, 20.314], [0.356, 4.183, 18.628], [5.687, 9.736, 14.425], [8.301, 5.698, 19.883], [0.331, 9.387, 22.156], [8.106, 5.889, 21.967], [6.866, 0.806, 20.265], [4.385, 10.348, 17.095], [4.292, 2.499, 18.289], [1.441, 7.636, 22.432], [5.503, 4.094, 18.783], [2.85, 2.323, 19.803], [6.521, 9.419, 18.406], [2.815, 0.642, 23.912], [8.266, 2.377, 19.72], [0.008, 7.631, 23.966], [2.994, 5.985, 19.83], [5.25, 7.637, 23.969], [4.124, 4.158, 20.199], [6.844, 2.37, 18.102], [8.069, 0.637, 23.929], [5.832, 7.493, 18.545], [4.105, 2.386, 23.541], [1.692, 7.657, 20.316], [2.854, 5.884, 21.949], [9.727, 6.015, 18.584], [1.442, 4.135, 22.434], [2.86, 9.398, 21.951], [1.635, 4.184, 20.298], [5.586, 9.39, 22.159], [6.493, 8.318, 13.332], [9.689, 9.062, 18.207], [2.811, 4.138, 23.907], [9.363, 2.383, 23.551], [0.326, 5.884, 22.151], [4.064, 0.474, 19.844], [8.065, 7.638, 23.924], [6.696, 4.138, 22.45], [0.008, 4.134, 23.968], [1.208, 1.445, 15.952], [2.858, 2.385, 21.95], [9.426, 0.742, 19.516], [2.812, 7.639, 23.901], [8.627, 6.629, 15.798], [10.458, 0.71, 17.746], [6.904, 5.696, 18.502], [9.36, 5.883, 23.55], [6.664, 6.466, 14.265], [8.065, 4.136, 23.924], [8.115, 9.395, 21.968], [8.011, 2.559, 16.126], [0.012, 0.634, 23.971], [7.238, 7.576, 20.214], [6.7, 0.638, 22.453], [6.033, 7.176, 16.586], [5.585, 2.387, 22.16], [6.695, 7.638, 22.451], [1.641, 0.612, 20.395], [2.903, 5.522, 16.32], [8.497, 7.344, 10.236], [9.718, 2.982, 15.046], [1.782, 10.016, 17.871], [8.642, 5.902, 13.614], [9.726, 10.434, 13.915], [6.642, 1.711, 14.842], [1.764, 3.06, 13.954], [4.442, 5.795, 18.317], [8.518, 4.151, 12.57], [8.296, 9.044, 13.711], [6.613, 8.058, 9.615], [10.34, 7.651, 16.804], [4.065, 4.041, 10.17], [9.462, 3.998, 20.163], [2.833, 10.364, 15.857], [0.104, 9.3, 15.612], [3.918, 3.66, 12.21], [5.483, 0.946, 12.406], [8.206, 9.515, 19.74], [9.351, 2.899, 17.869], [7.056, 4.516, 16.077], [0.101, 6.417, 13.654]]}, "structure_after_r2SCAN": {"cell_angstrom": [10.5, 10.5, 29.0], "elements": "O O O Si O Si O Si O O O Si Si O Si O Si O O Si O O O Si Si O O O Si Si O Si O Si O Si O Si O Si O O Si O Si O O O O Si O O O O O O O O O O Si O Si O Si O O O O O Si O Hf Hf O Hf O O O O O O Hf O Hf Hf O Hf O Hf O O O O O Hf Hf Hf O O Hf O Hf O O O O Hf Hf O O O Hf O O O Hf O O Hf O O O Hf O O O O O O Hf O Hf O O O Hf O O Hf O O Hf O Po Po O O In Po O O O O O O Po Po O Po O O O In O O O", "tags": "11101001101000111110100100000011100101010110010010110101001111001000111022211212212212111122111211121212112121212212112221222121211121221212122111111111111111111111111", "positions_angstrom": [[2.76, 5.573, 9.692], [1.313, 2.27, 18.221], [10.432, 3.045, 11.036], [3.048, 6.274, 8.259], [5.544, 5.625, 9.605], [3.704, 4.766, 5.794], [3.866, 1.414, 7.304], [5.444, 0.786, 13.997], [1.786, 4.93, 12.062], [5.513, 8.206, 5.179], [10.109, 5.725, 11.119], [8.765, 9.824, 6.112], [5.03, 0.634, 8.121], [2.208, 0.648, 5.355], [0.868, 8.916, 11.515], [7.198, 10.276, 10.677], [5.63, 7.043, 8.846], [3.972, 1.216, 14.594], [8.494, 1.717, 9.619], [8.962, 6.721, 6.303], [0.986, 9.794, 12.864], [8.94, 5.704, 7.583], [10.147, 10.12, 5.267], [2.789, 4.176, 13.062], [7.987, 1.631, 8.098], [7.657, 6.452, 5.332], [0.04, 3.918, 8.74], [5.44, 9.821, 7.23], [5.764, 9.775, 5.622], [8.961, 4.293, 8.379], [4.121, 7.875, 19.281], [5.615, 10.339, 11.09], [0.618, 1.357, 8.942], [3.611, 1.467, 5.704], [2.461, 5.691, 5.191], [6.968, 6.055, 15.716], [8.666, 0.412, 7.302], [8.68, 0.367, 10.513], [1.766, 6.825, 7.438], [0.566, 10.257, 8.895], [6.324, 6.992, 7.376], [8.327, 4.497, 9.86], [0.859, 2.88, 15.062], [6.371, 1.542, 8.171], [6.106, 6.777, 5.771], [9.789, 8.464, 11.439], [8.414, 3.063, 7.449], [5.112, 5.533, 5.368], [1.414, 9.559, 10.096], [1.471, 6.856, 5.829], [5.319, 8.884, 11.723], [1.642, 7.493, 11.657], [4.819, 0.511, 5.027], [1.803, 5.634, 17.994], [8.879, 8.308, 6.708], [4.769, 0.274, 9.706], [3.632, 4.993, 7.414], [3.628, 3.132, 5.381], [3.397, 5.224, 14.102], [9.511, 9.884, 9.397], [0.839, 6.197, 12.181], [7.636, 7.003, 11.887], [1.202, 9.896, 5.774], [1.726, 8.403, 5.294], [9.325, 4.216, 11.187], [1.096, 9.805, 7.378], [4.09, 7.516, 8.457], [7.354, 10.024, 5.295], [9.367, 0.662, 11.889], [1.155, 4.128, 16.105], [0.78, 2.805, 9.661], [10.402, 6.494, 5.561], [4.104, 9.336, 23.248], [9.361, 9.331, 23.26], [5.251, 0.583, 23.682], [2.646, 9.386, 19.499], [2.36, 2.91, 9.83], [0.325, 2.331, 21.863], [8.95, 0.719, 16.217], [5.576, 5.835, 21.863], [5.247, 4.085, 23.677], [2.223, 7.33, 15.89], [4.1, 5.832, 23.247], [8.107, 2.331, 21.677], [5.533, 0.658, 18.25], [1.442, 0.583, 22.145], [6.904, 3.974, 19.996], [0.373, 4.134, 18.352], [5.536, 9.676, 14.321], [8.285, 5.648, 19.596], [0.328, 9.332, 21.864], [8.102, 5.834, 21.676], [6.866, 0.752, 19.969], [4.374, 10.179, 16.9], [4.3, 2.432, 17.99], [1.437, 7.582, 22.141], [5.508, 4.036, 18.474], [2.867, 2.262, 19.524], [6.565, 9.364, 18.118], [2.811, 0.588, 23.62], [8.274, 2.331, 19.456], [0.004, 7.577, 23.675], [2.998, 5.938, 19.567], [5.246, 7.583, 23.678], [4.146, 4.093, 19.892], [6.86, 2.306, 17.822], [8.065, 0.583, 23.638], [5.821, 7.484, 18.279], [4.101, 2.332, 23.25], [1.703, 7.607, 20.021], [2.85, 5.829, 21.658], [9.726, 5.971, 18.297], [1.438, 4.081, 22.142], [2.856, 9.344, 21.66], [1.652, 4.125, 20.002], [5.582, 9.336, 21.868], [6.441, 8.273, 13.275], [9.719, 8.962, 17.989], [2.807, 4.084, 23.616], [9.359, 2.328, 23.259], [0.322, 5.83, 21.859], [4.081, 0.426, 19.569], [8.062, 7.583, 23.633], [6.692, 4.083, 22.159], [0.004, 4.08, 23.677], [1.201, 1.356, 15.681], [2.854, 2.33, 21.659], [9.428, 0.699, 19.231], [2.808, 7.585, 23.61], [8.564, 6.596, 15.688], [10.519, 0.64, 17.504], [6.91, 5.682, 18.176], [9.356, 5.829, 23.258], [6.638, 6.374, 14.099], [8.061, 4.082, 23.633], [8.111, 9.34, 21.677], [8.048, 2.527, 15.91], [0.008, 0.58, 23.68], [7.232, 7.519, 19.925], [6.696, 0.584, 22.162], [5.91, 7.12, 16.314], [5.581, 2.333, 21.869], [6.691, 7.584, 22.16], [1.642, 0.551, 20.088], [2.94, 5.517, 16.133], [8.549, 7.39, 10.199], [9.756, 2.912, 14.796], [1.79, 9.948, 17.589], [8.65, 5.92, 13.524], [9.692, 10.4, 13.911], [6.668, 1.611, 14.694], [1.868, 3.047, 13.796], [4.426, 5.739, 18.024], [8.487, 4.156, 12.52], [8.193, 9.061, 13.662], [6.675, 8.046, 9.561], [10.352, 7.546, 16.642], [4.073, 4.031, 10.056], [9.466, 3.959, 19.876], [2.864, 10.248, 15.626], [0.09, 9.182, 15.415], [4.003, 3.716, 12.058], [5.452, 0.918, 12.324], [8.216, 9.462, 19.485], [9.347, 2.86, 17.602], [7.015, 4.434, 15.876], [0.131, 6.379, 13.611]]}, "run_times": ["melt and quench of 2 cells with the learned potential PET-MAD, 64 runs (167 atoms): 2,156 to 4,934 s each on 4 vCPUs (AMD EPYC, Intel Xeon).", "r²SCAN relaxation, 125 runs (167 atoms): 555 to 2,486 s each on 16 vCPUs (AMD EPYC, Intel Xeon).", "HSE06 single point, 4 runs (167 atoms): 668 to 1,699 s each on 16 vCPUs (AMD EPYC, Intel Xeon)."]}